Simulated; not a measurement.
{"formula": "Gd", "space_group": "P6_3/mmc", "property": "the elastic constants, and the bulk, shear and Young's moduli, in HSE06", "method": {"name": "small strains in HSE06, starting from the crystal as relaxed in HSE06", "program": "dft", "run_in": "HSE06", "in_general": "The crystal is relaxed in HSE06, with D3 dispersion if its ground state is in HSE06+D3 or has layers, chains or molecules, and strained slightly along each independent direction, in its magnetic order. Each cell's atoms are relaxed on a coarse k-mesh, and r²SCAN's change of stress on a fine one corrects for that, except in magnetic, correlated or nearly gapless insulators. The moduli are Hill's means at 0 K. The DFT code relaxes the crystal and each strained cell's atoms, and gives the stresses. Our own scripts combine them and fit the constants."}, "caution": "Some of these results are doubtful; see the notes after them.", "structure": {"cell": {"a": 3.674, "c": 5.945}, "sites": [["Gd", "2c", "1/3", "2/3", 0.25]], "relaxed_in": "HSE06", "starting_structure": "a measured one from the Crystallography Open Database"}, "values": {"bulk_modulus_in_HSE06_in_GPa": 38, "shear_modulus_in_HSE06_in_GPa": 28, "Young's_modulus_in_HSE06_in_GPa": 68}, "notes_on_the_results": {"notes": ["The DFT code strained the relaxed crystal in HSE06. Its largest moment is 7.56 μB. Its stresses are corrected for a coarse k-mesh by runs of r²SCAN. r²SCAN has next to no gap there, so that correction is rough.", "Elastic constants in GPa (atoms relaxed under strains of about 2%, x along a and y in the plane of a and b): C₁₁ = 78.5, C₁₂ = 24.2, C₁₃ = 14.6, C₃₃ = 81.0, C₄₄ = 26.1.", "A polycrystal, by Hill's mean: bulk modulus 38.3 GPa, shear modulus 28.0 GPa, Young's modulus 67.6 GPa, Poisson's ratio 0.21.", "With 1,176 k-points on the coarse mesh in place of 847, the bulk and shear moduli are 38.3 and 28.0 GPa, and single strains' stiffnesses move by up to 1%.", "Held at the hybrid's lattice and not its own, and with its atoms relaxed, r²SCAN gives a bulk modulus of 35.1 GPa and a shear modulus of 24.7 GPa."], "on_the_method": {"caveats": ["The DFT code strained the relaxed crystal in HSE06. Its largest moment is 7.56 μB. Its stresses are corrected for a coarse k-mesh by runs of r²SCAN.", "r²SCAN has next to no gap there, so that correction is rough.", "With 1,176 k-points on the coarse mesh in place of 847, the bulk and shear moduli are 38.3 and 28.0 GPa, and single strains' stiffnesses move by up to 1%."]}}, "run_times": {"this_calculation": ["r²SCAN relaxation in a fixed cell for the elastic constants, 5 runs (2 atoms, 6,776 k-points, spin-polarised): from 31 s (1 step) to 5.3 min (3 steps) on 16 vCPUs, summing to 11 min.", "HSE06 relaxation in a fixed cell for the elastic constants, 5 runs (2 atoms, 847 k-points, spin-polarised): from 61 s (1 step) to 20 min (2 steps) on 16 vCPUs, summing to 35 min.", "r²SCAN single point for the elastic constants, 12 runs (2 atoms, spin-polarised): from 18 s (847 k-points) to 78 s (6,776 k-points) on 4 vCPUs (AMD EPYC), summing to 9.1 min.", "r²SCAN single point for the elastic constants, 2 runs (2 atoms, 6,776 k-points, spin-polarised): 1.8 to 3.0 min each on 16 vCPUs (Intel Xeon).", "HSE06 single point for the elastic constants, 4 runs (2 atoms, 1,176 k-points, spin-polarised): 1.9 to 9.6 min each on 16 vCPUs, summing to 26 min.", "Together these used 21 vCPU-hours."]}}